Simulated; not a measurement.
{"formula": "PdPtAg2", "space_group": "R3m", "property": "optical response and colour of a metal", "method": {"name": "r²SCAN", "program": "dft", "known_error": "In our tests on 21 metals, its reflectance near 633 nm missed the measured one by 4 percentage points in the median, but by 19 to 28 in copper, TiN and AuAl₂, and in an earlier test by 38 in VN."}, "notes": ["The spectrum is that of independent particles, without local fields or spin–orbit coupling. The free electrons' damping isn't calculated, but taken as 0.1 eV. The transitions between bands are smeared by 0.1 eV, and their lifetimes, which would smooth peaks and dips, are left out.", "A reflectance is a flat surface's at normal incidence, and the colour is that of its mirror reflection in daylight. They and ε are means over polarisations. The film is free-standing and has that mean ε, and the sunlight is AM1.5G. The sphere is far smaller than the wavelength, and a value for a range is a mean over photon energy.", "r²SCAN puts the filled d bands of Ag too high, so any transitions from them begin too low, in a true metal by some tenths of an eV.", "The lowest plasmon is taken as the first energy at which ε₁ rises through zero with an ε₂ under 2, or under 5 if that zero is sharp."], "structure": {"cell": {"a": 2.8, "c": 28.244}, "sites": [["Pd", "3a", 0, 0, 0], ["Pt", "3a", 0, 0, 0.167], ["Ag", "3a", 0, 0, 0.4157], ["Ag", "3a", 0, 0, 0.5846]], "relaxed_in": "r²SCAN", "starting_structure": "a calculated one from the Alexandria database"}, "values": {"unscreened_plasma_energy_of_free_electrons_eV": 6.61, "least_unscreened_plasma_energy_over_polarisations_eV": 5.4, "polarisation_of_plasmon_and_onset": "across c", "lowest_plasmon_eV": null, "interband_onset_eV": null, "reflectance_percent": {"450 nm": 52, "550 nm": 57, "633 nm": 62, "650 nm": 63}, "permittivity_at_633_nm": {"ε1": -7.8, "ε2": 15}, "interband_ε2": {"0.5 eV": 31, "0.75 eV": 22, "1 eV": 24, "1.25 eV": 21, "1.5 eV": 18, "2 eV": 14, "3 eV": 11, "5 eV": 5.0}, "plasmonic_quality_−ε1/ε2_at_633_nm": 0.51, "colour_CIELAB": {"L*": 81, "a*": 2, "b*": 6, "C*": 6}, "sunlight_absorbed_by_an_opaque_piece_percent": 33, "daylight_through_a_10_nm_film_percent": 30, "width_of_hyperbolic_range_eV": 0.0, "absorption_of_a_small_sphere_in_water_um2_per_um3": {"400 to 700 nm": 21, "700 to 1350 nm": 4.7}, "mean_interband_ε2_from_800_to_2500_nm": 22}, "ground_state": {"method": "r²SCAN", "program": "dft", "energy_above_hull_meV_per_atom": 7, "magnetic_order": "none"}, "notes_on_the_results": {"notes": ["The free electrons' plasma energy is 6.61 eV (7.1 across c and 5.4 along c). The plasmon is given for light polarised across c, where the crystal conducts best. That polarisation's ε₁ first rises through zero at 6.97 eV, but with an ε₂ of 3.1 that is too damped to count as a plasmon. With such a loss a zero counts only if its width is under a fifth of its energy, and this one's width is more than that energy. That polarisation has no plasmon up to 24 eV.", "For light polarised across c, the ε₂ of the transitions between bands is already over 1 at 0.3 eV, the lowest energy that is looked at, so no onset is given.", "The absorption of a small sphere of it in water has no strong, clear peak between 0.5 and 5 eV, but rises to 96 μm² per μm³ by 5 eV. The sphere's plasmon needs ε₁ near −3.5 and a small ε₂.", "From 6.58 eV to 6.97 eV, ε₁ is negative for one polarisation and positive for another. But to count as hyperbolic it has to be larger in size than ε₂ in both, and no such range is 0.05 eV wide. Within that stretch it comes nearest at 6.71 eV, where ε is −0.24 + 3.2i across c and 0.19 + 2.7i along c."]}, "run_times": {"this_property": ["r²SCAN single point with independent-particle optics (4 atoms, 1,024 k-points, 70 bands, k·p interpolation between the k-points): 74 s on 4 vCPUs (Intel Xeon)."]}}